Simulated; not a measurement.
{"formula": "Sc2TeSe", "space_group": "R-3m", "property": "orbital make-up of the electronic states", "method": {"name": "r²SCAN, with Löwdin's projections of the states", "program": "our DFT code", "known_error": "In our tests on 61 crystals, our DFT code and VASP agreed within 0.05 eV on a centre and 1 point on a share nine times in ten, but another choice of orbitals often changes a share by 10 to 60% of itself, and typically moves a centre by 0.1 eV, or by 0.3 for an early metal's d and 0.7 for a metal's p."}, "notes": ["Our DFT code projects the states on free atoms' orbitals, made orthogonal by Löwdin's method, and our own script averages over energy, so counts and shares are approximate.", "A shell's centre is the mean energy of the middle 80% of its filled states, over all its element's atoms, and its marks are the means around their 10% and 90% points. Its count includes its share of the bonds, so a formally empty shell has one too.", "Energies are from the Fermi level, and states are counted down to −17 eV. A shell may have gaps between its marks, so its centre is a mean and needn't be a level. Weight in a distant band can pull a mark far out, and the centre too.", "Densities of states are of both spins, and are converged to about 5%, except beside narrow peaks and in dips. Those at the Fermi level are averaged over about 0.1 eV, so beside a steep edge they take in its tail.", "The rest of the states lies in shells that aren't named, such as most elements' outer s, or in no orbital, as between the atoms. Most metals' empty p shells aren't projected on, so their neighbours' counts and shares take in part of that weight.", "The d shell of Sc is wide enough to take in part of the neighbours' states, so its weight in the filled states and at the Fermi level can be too high.", "These states are calculated without spin–orbit coupling, which would split Se 4p and Te 5p."], "caution": "The crystal's structure or ground state is in some doubt; see the notes after the results.", "values": {"filled_shells": {"Sc 3d": {"electrons_per_atom": 2.0, "centre_eV": -2.9, "lower_mark_eV": -8.1, "upper_mark_eV": -0.3}, "Te 5s": {"electrons_per_atom": 1.7, "centre_eV": -12.58, "lower_mark_eV": -13.0, "upper_mark_eV": -11.7}, "Te 5p": {"electrons_per_atom": 4.7, "centre_eV": -4.15, "lower_mark_eV": -6.0, "upper_mark_eV": -2.8}, "Se 4p": {"electrons_per_atom": 4.7, "centre_eV": -5.48, "lower_mark_eV": -6.6, "upper_mark_eV": -4.2}}, "states_at_the_fermi_level_per_eV_per_atom": 0.56, "mean_states_per_eV_per_atom_in_ranges_from_the_fermi_level": {"−1.5 to 0 eV": 0.33, "−0.3 to 0 eV": 0.45, "0 to 0.3 eV": 0.63, "0 to 1.5 eV": 1.37}, "shares_at_the_fermi_level_percent": {"Sc 3d": 90, "Te 5p": 3, "Se 4p": 1, "the rest": 6}, "states_at_the_fermi_level_per_eV_per_atom_of_its_element": {"Sc 3d": 1.0, "Te 5s": 0.004, "Te 5p": 0.066, "Se 4p": 0.026}}, "structure": {"cell": {"a": 4.001, "c": 19.777}, "sites": [["Sc", "6c", 0, 0, 0.2366], ["Te", "3a", 0, 0, 0], ["Se", "3b", 0, 0, 0.5]], "relaxed_in": "r²SCAN", "starting_structure": "a calculated one from the Alexandria database"}, "ground_state": {"method": "r²SCAN", "program": "our DFT code", "energy_above_hull_meV_per_atom": 58, "magnetic_order": "none"}, "notes_on_the_results": {"notes": ["Within 1.5 eV of the Fermi level the density of states, per eV and atom and averaged over about 0.1 eV, is highest (2.68) at +1.30 eV. Within 1.5 eV of the Fermi level it is lowest (0.065) at the lower end of that range.", "The remaining notes are on the crystal's structure and ground state.", "The crystal lies 58 meV per atom above another structure of this formula, one built by analogy with a form of Sc₂CTe, in space group P6_3/mmc."]}, "run_times": {"this_property": ["Our DFT code, r²SCAN single point with density of states (4 atoms, 10×10×10 k-mesh, 19×19×19 k-mesh for the density of states): 13 s on 16 vCPUs (AMD EPYC)."]}}